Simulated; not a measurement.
{"formula": "Sc3Mg3Co", "space_group": "Fd-3m", "property": "relaxed structure and formation energy", "method": {"name": "r²SCAN", "program": "dft", "known_error": "On magnetic metals in our tests, it missed measured formation enthalpies by 0.08 eV per atom and volumes by 2% on average. Its competing phases and elements may have used any of our builds. Put on one zero, their energies agreed within 0.13 meV per atom in nine of ten, but about one magnetic run in fifty ended in another state."}, "notes": ["A learned potential took the relaxation's first steps, and DFT finished it. No distortion of lower symmetry was looked for, except any that an order of spins or orbitals brings, so the crystal may be unstable against one.", "The hull is built from a list of measured and predicted phases of these elements, in the same method. Most of those were relaxed by a learned potential and then loosely by DFT, which in a few left the potential's cell as it was.", "In our tests the cohesive energies of 22 transition metals missed by 0.4 eV per atom on average, and a compound carries its elements' errors in proportion.", "The states at the Fermi level are averaged over about 0.1 eV.", "A label such as Mg1 counts that element's sites, in the structure's order.", "The formation energy is relative to hcp Sc (ferromagnetic in r²SCAN, unlike the real metal; the moments lower that metal by about 40 meV per Sc atom), hcp Mg and ferromagnetic fcc Co (lower in r²SCAN than its usual form).", "Our list of phases has no other structure of this formula, so none was compared.", "r²SCAN puts the magnetic metals Cr, Fe and Co too low in energy beside many of their compounds, so one that has been made can seem unstable, most of all where that element is among its competing phases. In our tests, the formation energies of CoSb, Co₂P, Zr₂Co, HfCo₂, FeGe, FeSi and Cr₃Si lay about 0.1 to 0.2 eV per atom above measured ones, but those of Pt's alloys with Cr or Fe (CrPt₃, FePt, FePt₃ and Fe₃Pt) lay about as far below."], "caution": "Some of these results are doubtful; see the notes after them.", "values": {"formation_energy_eV_per_atom": -0.033, "energy_above_hull_meV_per_atom": 114, "cohesive_energy_eV_per_atom": 3.17, "band_gap_eV": 0.0, "states_at_fermi_level_per_eV_per_atom": 0.97, "unenhanced_sommerfeld_coefficient_mJ_per_K2_per_mol_of_atoms": 2.29, "density_g_per_cm3": 2.92, "volume_Å3_per_atom": 21.69, "magnetic_order": "ferrimagnetic", "kind_of_order_is_decided_in_this_method": false, "net_moment_μB_per_formula_unit": 0.59, "dimensions_of_bonding": 3, "is_polar": false, "nearest_neighbours_Å": {"Sc–Co": 2.54, "Mg–Mg": 2.92}, "neighbours": {"Sc": "2 Co at 2.54 Å (139° apart), 6 Mg (2 at 3.15, 2 at 3.41 and 2 at 3.43 Å) and 8 Sc (4 at 3.54 and 4 at 3.64 Å)", "Mg1": "6 Mg at 2.92 Å and 6 Sc at 3.43 Å [icosahedron]", "Mg2": "6 Mg (3 at 2.92 and 3 at 3.24 Å) and 6 Sc (3 at 3.15 and 3 at 3.41 Å) [icosahedron]", "Co": "6 Sc at 2.54 Å [octahedron]"}, "shortest_distances_of_other_pairs_Å": {"Mg–Co": 3.97}, "lowest_mixture_of_other_formulas": [{"formula": "Sc2Mg2Co", "space_group": "I4/mmm", "share_of_atoms": 0.714, "formation_energy_eV_per_atom": -0.19, "structure_is_from": "Alexandria"}, {"formula": "ScMg", "space_group": "Pm-3m", "share_of_atoms": 0.286, "formation_energy_eV_per_atom": -0.039, "structure_is_from": "the Materials Project"}], "energy_above_that_mixture_meV_per_atom": 114}, "structure": {"origin_choice": 2, "cell": {"a": 13.442}, "sites": [["Sc", "48f", 0.4337, 0.125, 0.125], ["Mg", "16c", 0, 0, 0], ["Mg", "32e", 0.2101, 0.2101, 0.2101], ["Co", "16d", 0.5, 0.5, 0.5]], "relaxed_in": "r²SCAN", "before_relaxation": {"source": "a calculated one from the Alexandria database", "space_group": "Fd-3m", "origin_choice": 2, "cell": {"a": 13.466}, "sites": [["Sc", "48f", 0.4343, 0.125, 0.125], ["Mg", "16c", 0, 0, 0], ["Mg", "32e", 0.2105, 0.2105, 0.2105], ["Co", "16d", 0.5, 0.5, 0.5]]}}, "notes_on_the_results": {"notes": ["The magnetic order is undecided, since the lowest states are too close to rank with confidence. DFT often gives a metal weak moments that the real one lacks, so this one's may not be real."]}, "run_times": {"relaxation_and_ground_state": ["The learned potential PET-OMat, first guess at the structure, which DFT may not use (28 atoms): 8 s on 4 vCPUs (AMD EPYC).", "r²SCAN single point, 2 runs (28 atoms): 10 s (4×4×4 k-mesh, light settings) and 12 s (16 k-points, spin-polarised) on 4 vCPUs (AMD EPYC).", "r²SCAN single point, 6 runs (spin-polarised): from 10 s (28 atoms, 4×4×4 k-mesh, light settings) to 3.0 min (56 atoms, 108 k-points) on 16 vCPUs, summing to 5.9 min.", "r²SCAN relaxation (28 atoms, 4×4×4 k-mesh, spin-polarised, 4 steps): 30 s on 16 vCPUs (Intel Xeon).", "r²SCAN single point (56 atoms, 72 k-points, spin-polarised): 11 min on 32 vCPUs (AMD EPYC).", "r²SCAN single point with band energies (28 atoms, 6×6×6 k-mesh, bands at 32 k-points, spin-polarised): 89 s on 16 vCPUs (Intel Xeon).", "Together these used 8.1 vCPU-hours."]}}